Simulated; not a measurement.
{"formula": "CsTi3Bi5", "space_group": "P6/mmm", "property": "the elastic constants, and the bulk, shear and Young's moduli", "method": {"name": "small strains, starting from the crystal as relaxed in revPBE", "program": "our DFT code", "run_in": "revPBE", "as_run": ["Our DFT code strained the relaxed crystal, in revPBE."], "by_quantity": ["bulk modulus: revPBE, Hill's mean"], "in_general": "The cell is strained slightly along each independent direction, its atoms are relaxed, and the elastic constants are read from the stresses, in the ground state's own method and magnetic order. The moduli are Hill's means for a dense polycrystal at 0 K. They say how a perfect crystal gives at first, and nothing of when it yields or breaks. Our DFT code, VASP or ABINIT gives the forces and stresses, and our own scripts fit the constants to them. Outside our DFT code they also relax the atoms, and they correct VASP's stress for its cutoff."}, "notes": ["Our DFT code strained the relaxed crystal, in revPBE."], "caution": "Some of these results are doubtful; see the notes after them.", "values": {"bulk_modulus_in_GPa": 19, "shear_modulus_in_GPa": 10, "Young's_modulus_in_GPa": 26}, "structure": {"cell": {"a": 5.861, "c": 10.4}, "sites": [["Cs", "1a", 0, 0, 0], ["Ti", "3g", 0.5, 0, 0.5], ["Bi", "1b", 0, 0, 0.5], ["Bi", "4h", "1/3", "2/3", 0.2628]], "relaxed_in": "revPBE", "starting_structure": "a calculated one from the Open Quantum Materials Database"}, "notes_on_the_results": {"notes": ["Elastic constants in GPa (atoms relaxed under strains of about 2%, x along a and y in the plane of a and b): C₁₁ = 66.4, C₁₂ = 27.3, C₁₃ = 7.2, C₃₃ = 14.3, C₄₄ = 4.6.", "A polycrystal, by Hill's mean: bulk modulus 19.4 GPa, shear modulus 10.2 GPa, Young's modulus 26.0 GPa, Poisson's ratio 0.28. The crystal is so anisotropic that the mean is only a rough guide, since Reuss's and Voigt's bounds put the bulk modulus between 13.2 and 25.6 GPa and the shear modulus between 7.6 and 12.8 GPa.", "A strain moves atoms by up to 0.07 Å, so a constant may depend on the strain's size."]}, "run_times": {"this_calculation": ["Our DFT code, revPBE relaxation in a fixed cell for the elastic constants, 5 runs (9 atoms, 1,008 k-points): from 13 s (3 steps) to 2.1 min (4 steps) on 16 vCPUs, summing to 4.3 min.", "Our DFT code, revPBE single point for the elastic constants (9 atoms, 1,008 k-points): 52 s on 4 vCPUs (Intel Xeon).", "Together these used 72 vCPU-minutes."]}}